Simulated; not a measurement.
{"formula": "Ti4Co2In5", "space_group": "P2/m", "property": "magnetic ordering temperature, exchange couplings and magnons", "method": {"name": "r²SCAN linear response, with a classical Monte Carlo", "program": "The DFT code and UppASD 6.0.2"}, "notes": ["The spins are turned slightly, with all the electrons free to relax, and the energy is mapped on E = −Σ J e·e over pairs of unit vectors, so a positive J favours parallel spins.", "The model leaves out anisotropy, which can hold a collinear order against a small gain.", "The Curie–Weiss temperature is much rougher than an ordering temperature, and can have the wrong sign where couplings compete.", "A coupling's neighbours are the number of such pairs that an atom of its first site has, on average.", "An element's sites are numbered as they come in the structure.", "The remaining notes are on the crystal's structure and ground state.", "r²SCAN puts the magnetic metals Cr, Fe and Co too low in energy beside many of their compounds, so one that has been made can seem unstable, most of all where that element is among its competing phases.", "r²SCAN can give a metal moments that are too large, or that the real one lacks, and can choose the wrong order."], "caution": "Some of these results are doubtful; see the notes after them.", "structure": {"cell": {"a": 7.306, "b": 3.067, "c": 8.845, "beta": 95.15}, "sites": [["Ti", "2m", 0.3092, 0, 0.1609], ["Ti", "2m", 0.3074, 0, 0.563], ["Co", "2n", 0.4214, 0.5, 0.3671], ["In", "1b", 0, 0.5, 0], ["In", "2n", 0.038, 0.5, 0.3369], ["In", "2n", 0.3505, 0.5, 0.8608]], "relaxed_in": "r²SCAN", "starting_structure": "a calculated one, made by putting other elements into a structure from the Materials Project or the Crystallography Open Database and relaxing it with the learned potential PET-OMat"}, "values": {"neel_temperature_K": 86, "mean_field_temperature_K": 357, "curie_weiss_temperature_K": 132, "model_keeps_the_order": false, "magnon_bandwidth_meV": null, "mean_spins_by_hirshfeld_partitioning_μB": {"Co": 0.95}, "chief_couplings": [{"pair": "Co–Co", "distance_Å": 2.52, "neighbours": 1, "spins": "opposed", "J_meV": -16.2}, {"pair": "Co–Co", "distance_Å": 3.07, "neighbours": 2, "spins": "parallel", "J_meV": 29.6}, {"pair": "Co–Co", "distance_Å": 3.97, "neighbours": 2, "spins": "opposed", "J_meV": -4.6}, {"pair": "Co–Co", "distance_Å": 6.13, "neighbours": 2, "spins": "parallel", "J_meV": 4.6}, {"pair": "Co–Co", "distance_Å": 6.63, "neighbours": 2, "spins": "opposed", "J_meV": -0.8}, {"pair": "Co–Co", "distance_Å": 9.08, "neighbours": 4, "spins": "opposed", "J_meV": -0.26}, {"pair": "Co–Co", "distance_Å": 9.2, "neighbours": 2, "spins": "parallel", "J_meV": -1.5}]}, "ground_state": {"method": "r²SCAN", "program": "dft", "energy_above_hull_meV_per_atom": 15, "magnetic_order": "antiferromagnetic"}, "notes_on_the_results": {"notes": ["In this calculation it is a metal. The moment on Ti1 (0.27 μB) counts as induced, and not as a spin. Induced moments are by Hirshfeld's partitioning. The spins of Co are given the atoms' own moments, by Hirshfeld's partitioning, since the DFT code's figure for the moment that turns with each is much smaller, or of the other sign. The magnons depend on that choice, and are rough.", "All of one atom's couplings add up to: Co +91.8 meV. In such a sum each counts as positive where it favours this order. The model fades them out between 12 and 24 Å, and each sum is of the faded ones, though the chief couplings are given whole. In the model, parallel spins lie 29 meV per spin above this order, with the structure held.", "Cooled in UppASD, the model ends in a spiral or canted state, 0.20 meV per spin below this order. That gain is 0.4% of the cooled state's energy. In that state the Co–Co pairs at 6.79 Å that are opposed in this order have a mean cosine of +0.48, and the Co–Co pairs at 7.45 Å that are opposed in this order have a mean cosine of +0.48.", "In a classical Monte Carlo (UppASD) the cooled state orders at 86 K, against 357 K in mean field. That state isn't the collinear order that was calculated, but is nearly level with it and has no net moment either, so its temperatures are taken for the crystal's. Moments this small change their size as they turn, which the model leaves out, so the temperatures may be wrong by a factor of two or more.", "The response is on a k-mesh of 448 points, with a smearing of 0.1 eV.", "A metal's distant couplings converge slowly. In our test on 142 metals of up to 16 atoms, by the force theorem, a k-mesh 1.5 times as fine, with the couplings faded out by 36 Å, changed the mean-field temperature by a median 1%. It changed those stiffnesses and magnon speeds that we would give as values by a median 3%, and one in ten by over 14%, and it reversed the order's stability against small turns in 9 of the metals."]}, "run_times": {"this_property": ["r²SCAN single point (11 atoms, 84 k-points, spin-polarised, light settings): 16 s on 4 vCPUs (AMD EPYC).", "r²SCAN single point with exchange couplings (11 atoms, 448 k-points, spin-polarised): 13 min on 16 vCPUs (Intel Xeon).", "UppASD, classical Heisenberg Monte Carlo temperature scan with the model's ground state (2 spins and 578 couplings per cell, supercells of some thousands of spins): 4.4 min on 2 vCPUs (AMD EPYC).", "Together these used 3.5 vCPU-hours."]}}